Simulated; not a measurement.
{"formula": "Rh2CoSb", "space_group": "I4/mmm", "property": "magnetocrystalline anisotropy and orbital moments", "method": {"name": "r²SCAN with spin–orbit coupling, in the projected form, by second variation, summed by tetrahedra", "program": "dft", "known_error": "On 20 ferromagnetic metals in our tests, given their measured structures and orders, it had the measured easy direction for 16 and the anisotropy constant within a factor of two for 10, but another order can reverse its sign. r²SCAN has no unique form for spins that can tilt. On 60 random magnets with small cells, in the DFT code but with smearing, older PAW data and coarser k-meshes, the spin–orbit part in its multicollinear form, which we trust less, differed from the projected form's by a median of 21%, and had the other sign for 6. In the projected form, second variation came within 10% of self-consistent runs for 56 of the 58 of those that had both."}, "notes": ["The anisotropy field is 2K/M, the magnetic hardness is √(K/μ₀M²), and the bound on the energy product is for a coercivity as large as that field.", "The anisotropy is for 0 K, and includes the dipolar energy. We haven't tested the orbital moments against measurements.", "The remaining notes are on the crystal's structure and ground state.", "r²SCAN can give a metal moments that are too large, or that the real one lacks, and can choose the wrong order."], "values": {"anisotropy_constant_MJ_per_m3": 0.86, "anisotropy_energy_meV_per_magnetic_atom": 0.31, "easy_axis": "c", "direction_is_clear_of_the_k_point_error": true, "anisotropy_field_T": 4.9, "magnetic_hardness_parameter": 2.33, "bound_on_the_energy_product_kJ_per_m3": 40, "spin_magnetisation_T": 0.45, "orbital_moments_μB": {"spins along c": {"Rh": 0.007, "Co": 0.101}, "spins along a": {"Rh": 0.0, "Co": 0.075}}}, "measured": ["Measured: saturation moment per atom 0.65 μB (tetragonal D0_22 Heusler, single crystal, 2 K, magnetometry)."], "structure": {"cell": {"a": 4.026, "c": 7.189}, "sites": [["Rh", "4d", 0, 0.5, 0.25], ["Co", "2a", 0, 0, 0], ["Sb", "2b", 0, 0, 0.5]], "relaxed_in": "r²SCAN", "starting_structure": "a calculated one from the Materials Cloud three-dimensional crystals database, as copied in the data set Massive Atomic Diversity"}, "ground_state": {"method": "r²SCAN", "program": "dft", "energy_above_hull_meV_per_atom": null, "magnetic_order": "ferromagnetic"}, "notes_on_the_results": {"notes": ["Spin–orbit coupling is added to the collinear state by second variation. In r²SCAN the spin moments within atomic spheres are Rh 0.20, Co 1.99 μB.", "The easy axis is c. Spins at right angles to it, along a, cost 0.314 meV per magnetic atom more, so K = 0.86 MJ/m³, to within about 0.03 from the k-points and how they are summed.", "In meV per magnetic atom, the energy along a less that along c is made of +0.309 from spin–orbit coupling in second variation with smearing, +0.003 from removing the smearing and +0.002 from the dipolar fields between the atoms (without a sample's shape). Half the change in each element's spin–orbit energy is Rh −0.027, Co +0.303, Sb +0.037. That splits what two elements cause together equally between them, and would add up to the first part if second order were exact.", "Orbital moments are means over a site's atoms, projected on orthogonalised (Löwdin) atomic orbitals, in second variation, and positive where parallel to the atom's spin.", "The dipolar part is summed over the spin density of the run without spin–orbit coupling. It leaves out each atom's field on itself, taking an atom to be all the points that lie nearest to it.", "In its projected form, r²SCAN sees the spin density only along the direction that is being tested, so a tilt of the spins away from that direction has no exchange field.", "The finest k-mesh has 5,832 points. The directions' energies are summed on it by tetrahedra, which have no smearing but converge more slowly with the k-mesh. The density, the spin and orbital moments and the elements' shares have a Gaussian smearing of 0.1 eV. The PAW data and the cutoff, of 561 eV, are the defaults of the DFT code.", "The remaining notes are on the crystal's structure and ground state.", "The energy above the hull isn't given."]}, "run_times": {"this_property": ["r²SCAN single point (4 atoms, 9×9×9 k-mesh, spin-polarised): 11 s on 4 vCPUs (Intel Xeon).", "NumPy and SciPy, dipolar sum over the spin density: 2 s on 4 vCPUs (Intel Xeon).", "r²SCAN single point with force-theorem magnetic anisotropy, continued from the converged state (4 atoms, 9×9×9 k-mesh, 18×18×18 k-mesh for the non-self-consistent bands, spin-polarised): 81 s on 4 vCPUs (Intel Xeon).", "Together these used 6.3 vCPU-minutes."]}}